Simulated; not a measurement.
{"formula": "RbRuF5", "space_group": "C2/c", "property": "Mössbauer parameters", "of": {"nucleus": "99Ru"}, "method": {"name": "r²SCAN", "program": "dft", "known_error": "In our tests its isomer shifts missed 11 measured ones by 0.06 mm/s on average, of a range of 1.9."}, "notes": ["The parameters are for atoms at rest. Velocities are for the γ ray of 89.4 keV. The coupling is eQVzz, for the excited level's tabulated quadrupole moment Q of +231 mb (Stone, IAEA, INDC(NDS)-0833, 2021).", "The hyperfine field rests on the calculated magnetic order, leaves out its orbital and dipolar parts, which can be as large, and isn't given as a value. In our tests on two oxides, with parallel spins, it was 0.9 and 2.9 times the measured one.", "The isomer shift is against Ru metal, from the density at the nucleus by a straight line that is fitted to the measured shifts of 11 sites. Four of those are complex ions, which we calculated in salts of our own choice. We haven't compared this nucleus's calculated couplings with measured ones.", "The gradients are those of the magnetic state, whose order, uneven filling of the orbitals or slight distortion can give a site a gradient or an asymmetry that the structure's symmetry forbids.", "The gradient at Ru depends on how its open d shell is filled, which spin–orbit coupling, left out here, can change. In our tests on four salts of Fe with nearly degenerate d orbitals, the splittings were mostly 1.6 to 3 times too large.", "The remaining notes are on the crystal's structure and ground state.", "r²SCAN can choose the wrong magnetic order, or give one to a crystal that really has none."], "caution": "The crystal's structure or ground state is in some doubt; see the notes after the results.", "structure": {"cell": {"a": 7.92, "b": 7.772, "c": 7.519, "beta": 93.48}, "sites": [["Rb", "4e", 0, 0.5362, 0.25], ["Ru", "4a", 0, 0, 0], ["F", "4e", 0, -0.0854, 0.25], ["F", "8f", 0.0674, 0.2293, 0.0663], ["F", "8f", 0.2307, 0.0556, 0.4947]], "relaxed_in": "r²SCAN", "starting_structure": "a calculated one from the Alexandria database"}, "values": {"sites": {"Ru": {"isomer_shift_mm_per_s": -0.38, "quadrupole_coupling_mm_per_s": -1.5, "Vzz_1e21_V_per_m2": -19.3, "asymmetry": 0.56, "Vzz_axis": "at 64° to its shortest bond (to F)", "contact_hyperfine_field_T": null}}}, "ground_state": {"method": "r²SCAN", "program": "dft", "energy_above_hull_meV_per_atom": 29, "magnetic_order": "antiferromagnetic"}, "notes_on_the_results": {"notes": ["At Ru the calculation gives a contact hyperfine field of size 41.3 T.", "By Löwdin's projections, Ru's d orbitals hold 5.86 electrons, and dxy + dx²−y² − (dxz + dyz)/2 − dz² is −0.39, with z along the axis of Vzz. These counts move charge from anions to cations, so they compare only between sites with like neighbours, and to about 0.03 electron. A positive imbalance makes Vzz more positive, but uneven p orbitals, which aren't counted, often outweigh it.", "The remaining notes are on the crystal's structure and ground state.", "The crystal's relaxation moved far from the starting structure.", "The crystal lies 29 meV per atom above another structure of this formula, one built by analogy in space group P2_12_12_1.", "Against the structure on which the magnetic orders were first compared, the lowest one's relaxation shifts atoms by up to 0.09 Å.", "Without a U, the gap in r²SCAN of a compound with moments on an open d shell can be several times too narrow.", "The ground state leaves out spin–orbit coupling, which is strong on Ru, and can change or remove the moments, and with them the order and any gap."]}, "run_times": {"this_property": ["r²SCAN single point with electric field gradients (14 atoms, 192 k-points, spin-polarised): 39 s on 16 vCPUs (Intel Xeon).", "r²SCAN single point (14 atoms, 192 k-points, spin-polarised): 73 s on 16 vCPUs (Intel Xeon).", "Together these used 30 vCPU-minutes."]}}